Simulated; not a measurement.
{"formula": "Li4TaNb3O12", "space_group": "R3", "property": "Seebeck coefficient against doping and temperature", "of": {"carriers": "holes"}, "method": {"name": "Boltzmann equation at a constant relaxation time, on r²SCAN's bands with spin–orbit coupling", "program": "The DFT code and BoltzTraP2 26.3.1", "known_error": "In our only tests with gaps over 1 eV in r²SCAN, on three oxides and TiCoSb, whose gaps reach 2.2 eV, it fell short of all 14 measured coefficients, typically by a third. Our checks add no k-points between the lines that a note describes, so a value can occasionally be off by several times what they show, above all where many bands cross near an edge, as in a supercell."}, "notes": ["Each mass is that of one parabolic band with as many holes and the same conductivity or Seebeck coefficient.", "The values without an axis are for grains of all orientations side by side.", "While one sign of carrier conducts, the coefficient depends on how the relaxation time changes with energy, and not on its length. The second set of values has scattering in proportion to the density of states, which in doped crystals missed measurements by more, nearly always falling short, and sometimes had the wrong sign.", "Doping only moves the Fermi level in the static crystal's bands, which is crude at 10²¹ per cm³. Phonon drag and polarons are left out, and whether the crystal can be so doped or so heated isn't calculated.", "The remaining notes are on the crystal's structure and ground state.", "In a wide-gap oxide of Ti, V, Nb, Ta, Mo or W, the gap in r²SCAN is typically 0 to 15% below the measured edge of absorption, by our tests."], "caution": "Some of these results are doubtful; see the notes after them.", "structure": {"cell": {"a": 5.137, "c": 27.725}, "sites": [["Li", "3a", 0, 0, 0], ["Li", "3a", 0, 0, 0.248], ["Li", "3a", 0, 0, 0.4984], ["Li", "3a", 0, 0, 0.7486], ["Ta", "3a", 0, 0, 0.3573], ["Nb", "3a", 0, 0, 0.1076], ["Nb", "3a", 0, 0, 0.6077], ["Nb", "3a", 0, 0, 0.8577], ["O", "9b", 0.0099, 0.3783, 0.4732], ["O", "9b", 0.0105, 0.6318, 0.723], ["O", "9b", 0.0101, 0.6316, 0.2232], ["O", "9b", 0.0108, 0.3799, 0.9732]], "relaxed_in": "r²SCAN", "starting_structure": "an ordered model of a disordered alloy, made by putting other elements into a structure from the Materials Project or the Crystallography Open Database and relaxing it with the learned potential PET-OMat"}, "values": {"net_doping_per_cm3": [1e+18, 1e+19, 1e+20, 1e+21], "seebeck_coefficient_microvolt_per_K": {"300 K": [735, 537, 345, 182], "600 K": [857, 658, 461, 269], "900 K": [907, 709, 511, 314]}, "seebeck_coefficient_with_scattering_by_density_of_states_microvolt_per_K": {"300 K": [605, 407, 216, 63], "600 K": [752, 554, 357, 174], "900 K": [832, 634, 436, 246]}, "seebeck_coefficient_by_axis_microvolt_per_K": {"a": {"300 K": [722, 525, 332, 166], "600 K": [844, 645, 448, 256], "900 K": [896, 698, 500, 304]}, "c": {"300 K": [802, 605, 415, 248], "600 K": [898, 699, 501, 304], "900 K": [935, 736, 538, 340]}}, "conductivity_over_relaxation_time_1e18_per_ohm_m_s": {"300 K": [0.0066, 0.065, 0.63, 5.2], "600 K": [0.0039, 0.039, 0.39, 3.7], "900 K": [0.0031, 0.031, 0.31, 3.0]}, "conductivity_over_relaxation_time_by_axis_1e18_per_ohm_m_s": {"a": {"300 K": [0.0083, 0.083, 0.8, 6.3], "600 K": [0.0044, 0.044, 0.44, 4.1], "900 K": [0.0033, 0.033, 0.33, 3.1]}, "c": {"300 K": [0.0031, 0.031, 0.3, 3.1], "600 K": [0.0029, 0.029, 0.29, 2.9], "900 K": [0.0027, 0.027, 0.27, 2.6]}}, "fermi_level_below_the_valence_band_top_eV": {"300 K": [-0.14, -0.08, -0.02, 0.04], "600 K": [-0.38, -0.26, -0.14, -0.02], "900 K": [-0.63, -0.46, -0.28, -0.09]}, "conductivity_mass_in_electron_masses": {"300 K": [4.3, 4.3, 4.4, 5.4], "600 K": [7.2, 7.2, 7.3, 7.7], "900 K": [9.2, 9.2, 9.2, 9.5]}, "seebeck_mass_in_electron_masses": {"300 K": [6.5, 6.5, 6.8, 8.2], "600 K": [8.3, 8.3, 8.4, 8.5], "900 K": [8.2, 8.2, 8.2, 8.2]}, "highest_power_factor_over_relaxation_time_1e10_W_per_m_K2_s": {"300 K": 17, "600 K": 26, "900 K": 29}, "doping_at_that_power_factor_per_cm3": {"300 K": 1e+21, "600 K": 1e+21, "900 K": 1e+21}, "seebeck_coefficient_at_that_power_factor_microvolt_per_K": {"300 K": 182, "600 K": 269, "900 K": 314}, "gap_of_these_bands_eV": 3.95}, "ground_state": {"method": "r²SCAN", "program": "dft", "energy_above_hull_meV_per_atom": 1, "magnetic_order": "none"}, "notes_on_the_results": {"notes": ["The bands have a gap of 3.95 eV, against a gap of 4.00 eV without spin–orbit coupling.", "Within 0.3 eV of their top, the valence bands have maxima at a point near k = (0, 0, 1) (2 valleys, with one spin), at the zone-boundary point k = (0, 0, 1.5) (one valley, shared by 3 bands of one spin, 0.02 eV lower), at the zone-boundary point k = (0, 0, 1.5) (one valley, 0.08 eV lower), at a point near k = (0.37, −0.24, 0.18) (one valley, with one spin, 0.08 eV lower) and further off at other points. Here k is in the reciprocal axes of the conventional cell. Valleys with a barrier of under 15 meV between them count as one. Where the coupling parts the spins, a valley that is named for a point may lie beside it. Where two bands cross, the interpolation can make the crossing look like a valley.", "The sums count the calculated bands' states within 1.2 eV of the band edges, with BoltzTraP2's limit on the Fermi function's argument (fd._FD_XMAX) set to 60. For the second set, our script finds the mean squared velocity at each energy in bins of 0.005 meV, on up to eight randomly shifted k-meshes.", "BoltzTraP2 interpolated the bands from 1,298 k-points that symmetry leaves distinct, and misses further points near the edges by about 1 meV. The crystal's lattice planes lie up to 9.2 Å apart, so each k-point near a band edge was put on a line of 16 across the zone, at right angles to those planes. As a check, the sums were repeated with lines of half as many, and with a Fourier series that is smoother from one line to the next, each time with other random shifts. That changes the given tables of Seebeck coefficients and conductivities by 3% or less, with a coefficient's size taken as at least 86 μV/K and at most 500.", "The highest power factor is sought among the dopings of 10¹⁷ to 10²¹ per cm³ that give the coefficient the carriers' own sign, and leave the Fermi level within 0.5 eV of the gap. At 300, 600 and 900 K it is still rising at one of those limits."]}, "run_times": {"this_property": ["r²SCAN+SOC single point with band energies, 7 runs (20 atoms, 49 k-points): from 19 s (bands at 42 k-points) to 3.7 min (bands at 212 k-points) on 16 vCPUs, summing to 14 min.", "BoltzTraP2, band interpolation and Boltzmann transport, 3 runs (20 atoms, 42 bands): from 51 s (650 irreducible k-points) to 67 s (1,298 irreducible k-points) on 4 vCPUs (AMD EPYC), summing to 2.9 min.", "BoltzTraP2, band interpolation and search for valleys (20 atoms, 42 bands, 245 irreducible k-points): 5 s on 4 vCPUs (AMD EPYC).", "Together these used 3.8 vCPU-hours."]}}